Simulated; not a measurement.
{"formula": "La2GeMoO8", "space_group": "I-4", "property": "large polarons", "method": {"name": "r²SCAN, by Fröhlich's model and Feynman's solution of it, from the band masses, the Born charges and the vibrations at Γ", "program": "dft", "known_error": "In our tests on six simple semiconductors and halides, the electrons' coupling lay within 20% of the value that follows from measurements in five (listed by Devreese, arXiv:cond-mat/0004497) and was half of it in CuCl (whose measured phonon we took from memory), and holes, edges of d or f bands and compounds of Pb, Bi or Po weren't tested."}, "notes": ["Masses are in electron masses, at the polar phonons' energy from each band edge, and α is the Fröhlich coupling. The model leaves out short-range forces, which can trap a carrier whatever its α.", "Here k is in the reciprocal vectors of the cell that is given.", "The remaining notes are on the crystal's structure and ground state.", "The gap in r²SCAN is typically 20 to 30% too narrow, by our tests."], "structure": {"cell": {"a": 5.292, "c": 11.701}, "sites": [["La", "2a", 0, 0, 0], ["La", "2c", 0, 0.5, 0.25], ["Ge", "2b", 0, 0, 0.5], ["Mo", "2d", 0, 0.5, 0.75], ["O", "8g", 0.14, 0.2511, 0.8292], ["O", "8g", 0.1505, 0.7625, 0.4162]], "relaxed_in": "r²SCAN", "starting_structure": "a guess, made by putting other elements into another crystal's structure, and relaxing or resizing it with learned potentials"}, "values": {"electron_frohlich_coupling": 5.77, "electron_polaron_binding_meV": null, "electron_polaron_mass_m_e": null, "hole_frohlich_coupling": 6.38, "hole_polaron_binding_meV": null, "hole_polaron_mass_m_e": null, "mean_longitudinal_polar_phonon_meV": 56}, "ground_state": {"method": "r²SCAN", "program": "dft", "energy_above_hull_meV_per_atom": 0, "magnetic_order": "none"}, "notes_on_the_results": {"notes": ["ε∞ is 4.29 and ε₀ is 16.4, and 1/ε∞ − 1/ε₀, as a mean over directions, is 0.172. The longitudinal polar modes that screen most lie between 24 and 109 meV. One mean stands for them only roughly.", "Electrons, at the zone-boundary point k = (0.5, 0.5, 0): the conductivity mass is 3.6, and α uses ⟨√m⟩² = 4.2. Summed over the polar modes, α is 5.77, and with a mean phonon of 56 meV the length √(ħ/2mω) is 4.0 Å. The polaron is bound by 359 meV, and its mass is 46. With the band's anisotropy, the coupling adds to the polaron's mass, to first order, as α = 7.74 would in a round band. By direction and band, the masses run from about 1.7 to 33 or more, so one mass stands for them only roughly. The polaron's binding and mass count as no value, since so strongly coupled a carrier may well trap itself and hop, which a large polaron's model doesn't describe. Another valley at a point near k = (0, 0, 0.81), 0.09 eV further from the gap, is left out.", "Holes, at the zone-boundary point k = (0.5, 0, 0.5): the conductivity mass is 5.0, and α uses ⟨√m⟩² = 5.2. Summed over the polar modes, α is 6.38, and with a mean phonon of 56 meV the length √(ħ/2mω) is 3.6 Å. The polaron is bound by 403 meV, and its mass is 97. With the band's anisotropy, the coupling adds to the polaron's mass, to first order, as α = 8.76 would in a round band. By direction and band, the masses run from about 1.5 to 66 or more, so one mass stands for them only roughly. The polaron's binding and mass count as no value, since so strongly coupled a carrier may well trap itself and hop, which a large polaron's model doesn't describe. Many carriers would lie further from the edge than the band was followed, so the conductivity mass and the polaron's mass are rough. Another valley at Γ, 0.05 eV further from the gap, is left out.", "Each band within 0.12 eV of an edge is calculated out to 0.4 Å⁻¹ from it, and interpolated smoothly between the calculated directions. The conductivity mass is from the carriers' mean squared speed in those bands, by Boltzmann's weights. Their kT is set to two fifths of the phonons' energy, so that a parabolic band's current would be carried at that energy.", "For the coupling and the range of masses, a band is taken as a parabola in each direction, which understates α and the polaron's mass where it flattens further out. Where it doesn't reach the phonons' energy, the parabola is fitted where it comes nearest to that, and is rough. In the coupling, a split-off band counts by its Boltzmann factor at 300 K, or is left out if it's over 0.04 eV away and flat in some direction. A polaron's mass is the conductivity mass times the factor that Feynman's whole solution gives for the ellipsoid that best fits its band."]}, "run_times": {"this_property": ["r²SCAN DFPT Γ-point phonons, permittivity and Born charges with their ground state (12 atoms, 5×5×5 k-mesh, further k-points of its own for the field's response): 31 s on 16 vCPUs (AMD EPYC).", "r²SCAN single point with band energies, 7 runs (12 atoms, 75 k-points): from 7 s (bands at 6 k-points) to 25 s (bands at 91 k-points) on 4 vCPUs (AMD EPYC), summing to 74 s.", "r²SCAN single point with band energies (12 atoms, 75 k-points, bands at 189 k-points): 16 s on 16 vCPUs (AMD EPYC).", "Together these used 17 vCPU-minutes."]}}